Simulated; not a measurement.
{"material": "amorphous SiO₂/largely crystalline HfO₂ with an oxide layer of 75% La and 25% Nb", "family": "dipole layers between amorphous silica and largely crystalline hafnia", "design": {"dopant": "Nb", "codopant": "La", "share": 75}, "added_cations_1e14_per_cm2": {"La": 5.44, "Nb": 1.81}, "method": "Learned potentials made this structure. NEP89 quenched the two films, and PET-MAD relaxed them, and then, with every mass set to 25 u, melted the middle of the stack at 5000 K, held it at 3200 K for 4.5 ps, cooled it to 1400 K in 9 ps and then to 100 K, and relaxed it. r²SCAN at 500 eV (PAW, Γ point, dipole correction) then relaxed it for up to 12 steps, towards 0.12 eV/Å. Atoms tagged 0 stayed where the potentials put them, and those tagged 2 moved as one body. The undoped stacks' and crystalline oxides' values were calculated beforehand in the DFT code, with the same PAW files. A threshold shift is the vacuum step of a blank, which is the same stack with a layer of HfO₂, less this stack's.", "check_against_measurements": "This method missed its check: for six elements, differences between mean shifts were 0.32 V off, where 0.25 was allowed and predicting no change gives 0.44. That supports a large change's direction, and not its size. The other quantities are unchecked. No measured shift was compared for Nb.", "limits": "There is no silicon channel, gate metal or fixed charge, and the layer was put at the interface by hand. The potentials have no explicit long-range electrostatics. PET-MAD's energies favour large dipoles more than r²SCAN's do, so it probably exaggerates differences between layers. The slab's free faces can set its gap. The melt's height is fixed by an assumed volume for each oxide, which the added thickness mostly repeats.", "note": "This is one small glass. Its step scatters from glass to glass by 0.6 to 1.2 V, depending on the layer, so only the mean of many is a prediction. A state's shares are as the DFT code divides it among the atoms, and another division would give other shares.", "zero_of_the_shifts": "The blank only adds HfO₂ to HfO₂, which should shift nothing, yet its vacuum step lies 0.26 ± 0.05 V from that of the stack with no layer, for an unknown cause. So the zero of these shifts is unsure by about that much, and those from the blank were mostly more negative than the measured ones.", "threshold_shift_of_all_cells_V": {"mean": -0.548, "standard_error": 0.065, "cells": 128, "mean_from_the_stack_with_no_layer": -0.283}, "r2SCAN": {"vacuum_step_hafnia_less_silica_eV": -0.985, "slab_gap_eV": 3.66, "highest_filled_state_shares": {"O": 0.91, "Si": 0.02, "Hf": 0.0, "La": 0.06, "Nb": 0.0}, "lowest_empty_state_shares": {"O": 0.32, "Si": 0.0, "Hf": 0.05, "La": 0.04, "Nb": 0.59}, "threshold_shift_V": -0.042, "largest_force_left_eV_per_angstrom": 0.467, "dopants": {"La": {"effective_coordination_number": 4.67, "oxygen_bond_angstrom": 2.374, "share_of_its_oxygens_on_Si": 0.71, "share_of_its_oxygens_on_Hf": 0.19}, "Nb": {"effective_coordination_number": 4.35, "oxygen_bond_angstrom": 1.889, "share_of_its_oxygens_on_Si": 0.12, "share_of_its_oxygens_on_Hf": 0.38}}, "Si_O_Si_bridges": 40, "oxygens_on_one_Si": 16, "O_O_bonds": 0}, "structure_from_the_learned_potentials": {"cell_angstrom": [10.5, 10.5, 30.0], "elements": "O Si O Si O O O O O O Si O Si O O O O Si O Si O O O Si O O Si O O O O Si Si Si O O Si O Si O O O O O O O Si Si Si O Si O Si Si O Si O O O O Si O Si Si O O O O O O Si O O Hf O O O O O O O Hf O O Hf O O Hf Hf Hf Hf O O O O O Hf O O O O O Hf O Hf Hf Hf O Hf O Hf Hf O O O Hf O Hf Hf O O O O Hf O O O O O O Hf O O Hf O O Hf O O Hf Hf O O O O La O O O O O O La O Nb Nb La La O O O O O O La La", "tags": "1000110001011011010110111001100111110001110011100010011110000100000001001121121222111222111222112121122121211221121121122122122221122211211222111111111111111111111111", "positions_angstrom": [[0.984, 2.945, 10.701], [8.499, 0.38, 6.64], [6.005, 5.307, 8.232], [9.253, 5.872, 7.175], [7.307, 1.233, 12.847], [7.135, 3.572, 9.885], [2.183, 1.842, 8.421], [8.112, 10.235, 8.083], [0.698, 2.908, 6.5], [6.226, 8.923, 9.396], [9.8, 2.844, 7.348], [0.229, 7.027, 10.457], [0.986, 1.827, 9.511], [5.594, 0.103, 7.614], [0.741, 3.799, 13.242], [9.102, 10.491, 11.252], [1.512, 9.627, 8.089], [6.798, 8.261, 10.754], [10.091, 1.973, 8.684], [9.196, 6.766, 10.069], [4.51, 4.196, 10.077], [7.318, 10.379, 5.628], [6.845, 0.826, 10.119], [5.479, 3.372, 13.392], [6.725, 9.469, 11.886], [7.854, 5.862, 6.343], [1.434, 7.113, 6.326], [0.837, 9.088, 12.068], [2.578, 8.192, 10.124], [1.994, 0.681, 6.06], [9.397, 4.352, 7.714], [1.421, 7.724, 11.281], [0.168, 10.499, 11.589], [0.146, 2.858, 12.114], [9.428, 7.496, 15.327], [4.286, 4.53, 13.543], [5.011, 2.874, 6.425], [5.503, 6.865, 6.125], [4.252, 7.87, 6.133], [8.62, 5.446, 10.819], [2.062, 6.639, 12.259], [1.013, 0.414, 10.286], [9.069, 6.907, 8.439], [4.816, 9.271, 5.417], [8.376, 8.013, 10.635], [2.105, 7.094, 15.231], [7.832, 4.076, 11.248], [2.5, 8.381, 8.481], [2.096, 2.129, 6.816], [8.59, 2.023, 6.618], [3.38, 8.107, 14.958], [5.71, 4.23, 5.844], [5.738, 3.947, 9.108], [10.156, 3.244, 16.984], [6.599, 4.128, 12.342], [7.563, 0.384, 11.539], [10.229, 2.029, 15.931], [1.685, 7.072, 7.945], [0.053, 6.23, 6.207], [9.991, 10.393, 6.334], [1.025, 9.971, 6.559], [4.687, 2.02, 12.979], [6.66, 10.376, 8.796], [6.28, 5.552, 6.631], [3.852, 8.416, 7.6], [5.303, 1.534, 5.543], [3.381, 3.003, 6.391], [5.571, 2.79, 7.97], [1.128, 8.597, 5.731], [0.344, 1.253, 12.666], [5.718, 0.02, 5.991], [2.946, 6.941, 5.64], [8.269, 2.744, 20.367], [8.234, 9.536, 19.204], [6.395, 9.32, 22.763], [2.923, 3.052, 18.845], [9.888, 8.127, 18.873], [6.392, 4.073, 22.765], [9.937, 5.437, 18.941], [8.145, 3.747, 24.575], [8.145, 8.999, 24.576], [4.642, 5.188, 23.058], [1.168, 2.79, 20.716], [1.169, 0.238, 20.882], [9.982, 1.584, 20.45], [9.893, 9.322, 22.76], [1.151, 1.305, 24.523], [8.143, 10.436, 23.05], [1.257, 4.237, 19.261], [2.921, 1.642, 20.444], [8.058, 4.237, 18.998], [9.896, 1.347, 22.569], [4.645, 1.305, 24.522], [2.891, 4.074, 22.765], [6.324, 3.08, 18.817], [1.004, 9.255, 17.121], [4.645, 10.435, 23.051], [4.628, 0.237, 20.935], [1.142, 3.745, 24.583], [8.023, 8.017, 20.54], [2.978, 9.697, 14.828], [6.394, 6.598, 22.573], [2.893, 7.851, 24.155], [8.103, 5.462, 20.858], [2.893, 2.598, 24.15], [4.589, 4.21, 19.082], [9.894, 2.601, 24.151], [2.781, 5.579, 18.96], [1.192, 9.458, 19.159], [1.139, 8.998, 24.577], [1.144, 5.186, 23.058], [9.853, 6.816, 20.468], [1.117, 5.473, 20.926], [2.896, 1.351, 22.563], [8.178, 0.269, 20.905], [2.857, 6.9, 20.481], [4.639, 3.745, 24.579], [6.359, 6.837, 20.47], [4.562, 9.472, 19.359], [9.897, 4.07, 22.764], [8.137, 1.308, 24.52], [1.105, 7.986, 20.66], [1.15, 6.558, 24.527], [1.142, 10.438, 23.05], [5.95, 8.035, 18.617], [2.898, 6.601, 22.57], [2.892, 9.326, 22.768], [9.893, 6.597, 22.573], [8.146, 6.557, 24.528], [8.614, 3.794, 17.048], [6.411, 1.639, 20.399], [6.392, 1.348, 22.564], [4.645, 8.995, 24.576], [6.395, 7.849, 24.155], [4.718, 5.126, 17.132], [9.904, 0.188, 19.005], [9.894, 7.853, 24.152], [4.693, 5.445, 20.768], [4.661, 8.027, 20.803], [6.392, 2.6, 24.148], [8.146, 5.187, 23.055], [4.644, 6.555, 24.532], [6.376, 0.112, 19.034], [4.665, 2.729, 20.636], [4.282, 7.83, 13.662], [0.322, 6.962, 16.929], [9.054, 3.121, 11.813], [6.574, 5.653, 18.778], [9.16, 10.086, 14.648], [6.011, 7.0, 11.214], [6.523, 9.944, 14.986], [0.829, 4.389, 16.789], [0.835, 10.499, 15.3], [2.936, 0.255, 18.953], [5.577, 6.776, 17.115], [8.038, 8.786, 15.476], [2.22, 4.921, 14.419], [7.832, 1.664, 15.086], [6.268, 3.138, 14.777], [2.929, 8.266, 18.949], [4.274, 7.896, 16.354], [10.356, 2.789, 18.575], [6.89, 7.04, 15.897], [8.159, 9.417, 17.163], [4.944, 10.293, 13.402], [4.223, 5.87, 11.568]]}, "structure_after_r2SCAN": {"cell_angstrom": [10.5, 10.5, 30.0], "elements": "O Si O Si O O O O O O Si O Si O O O O Si O Si O O O Si O O Si O O O O Si Si Si O O Si O Si O O O O O O O Si Si Si O Si O Si Si O Si O O O O Si O Si Si O O O O O O Si O O Hf O O O O O O O Hf O O Hf O O Hf Hf Hf Hf O O O O O Hf O O O O O Hf O Hf Hf Hf O Hf O Hf Hf O O O Hf O Hf Hf O O O O Hf O O O O O O Hf O O Hf O O Hf O O Hf Hf O O O O La O O O O O O La O Nb Nb La La O O O O O O La La", "tags": "1000110001011011010110111001100111110001110011100010011110000100000001001121121222111222111222112121122121211221121121122122122221122211211222111111111111111111111111", "positions_angstrom": [[0.955, 3.102, 10.633], [8.499, 0.38, 6.64], [6.005, 5.307, 8.232], [9.253, 5.872, 7.175], [7.151, 1.621, 12.522], [7.106, 3.636, 9.979], [2.183, 1.842, 8.421], [8.112, 10.235, 8.083], [0.698, 2.908, 6.5], [6.196, 8.974, 9.487], [9.8, 2.844, 7.348], [0.222, 7.147, 10.434], [0.993, 1.91, 9.512], [5.594, 0.103, 7.614], [0.929, 3.971, 13.245], [9.119, 10.717, 11.277], [1.512, 9.627, 8.089], [6.809, 8.389, 10.883], [10.091, 1.973, 8.684], [9.181, 6.878, 10.064], [4.489, 4.276, 10.022], [7.318, 10.379, 5.628], [6.845, 0.916, 10.01], [5.215, 3.741, 13.15], [6.783, 9.663, 11.931], [7.854, 5.862, 6.343], [1.434, 7.113, 6.326], [0.774, 9.224, 12.044], [2.581, 8.231, 10.121], [1.994, 0.681, 6.06], [9.397, 4.352, 7.714], [1.36, 7.892, 11.283], [0.183, 10.677, 11.619], [0.262, 3.075, 12.121], [9.335, 8.375, 15.003], [4.213, 5.044, 13.242], [5.011, 2.874, 6.425], [5.503, 6.865, 6.125], [4.252, 7.87, 6.133], [8.616, 5.557, 10.796], [2.016, 6.815, 12.262], [1.064, 0.527, 10.322], [9.069, 6.907, 8.439], [4.816, 9.271, 5.417], [8.38, 8.136, 10.637], [1.966, 7.844, 15.046], [7.845, 4.214, 11.299], [2.5, 8.381, 8.481], [2.096, 2.129, 6.816], [8.59, 2.023, 6.618], [3.162, 8.923, 14.729], [5.71, 4.23, 5.844], [5.738, 3.947, 9.108], [9.979, 4.36, 16.814], [6.713, 4.326, 12.487], [7.55, 0.558, 11.44], [9.992, 3.119, 15.8], [1.685, 7.072, 7.945], [0.053, 6.23, 6.207], [9.991, 10.393, 6.334], [1.025, 9.971, 6.559], [4.443, 2.548, 12.397], [6.66, 10.376, 8.796], [6.28, 5.552, 6.631], [3.852, 8.416, 7.6], [5.303, 1.534, 5.543], [3.381, 3.003, 6.391], [5.571, 2.79, 7.97], [1.128, 8.597, 5.731], [0.42, 1.462, 12.643], [5.718, 0.02, 5.991], [2.946, 6.941, 5.64], [8.218, 3.809, 20.245], [8.248, 10.588, 19.022], [6.369, 10.41, 22.574], [2.876, 4.093, 18.64], [9.92, 9.22, 18.772], [6.366, 5.164, 22.575], [9.923, 6.538, 18.763], [8.119, 4.837, 24.386], [8.119, 10.089, 24.387], [4.617, 6.278, 22.869], [1.122, 3.851, 20.491], [1.134, 1.306, 20.691], [9.93, 2.654, 20.252], [9.868, 10.412, 22.57], [1.125, 2.395, 24.334], [8.117, 11.526, 22.86], [1.216, 5.298, 19.055], [2.881, 2.697, 20.236], [8.012, 5.3, 18.86], [9.871, 2.437, 22.379], [4.619, 2.395, 24.333], [2.865, 5.165, 22.576], [6.311, 4.101, 18.658], [0.98, 10.226, 16.961], [4.619, 11.525, 22.861], [4.6, 1.308, 20.738], [1.116, 4.835, 24.394], [7.966, 9.074, 20.322], [2.765, 10.517, 14.619], [6.368, 7.688, 22.384], [2.867, 8.941, 23.965], [8.078, 6.536, 20.67], [2.867, 3.688, 23.961], [4.561, 5.241, 18.898], [9.868, 3.691, 23.962], [2.76, 6.622, 18.769], [1.168, 10.478, 19.004], [1.113, 10.088, 24.388], [1.118, 6.276, 22.868], [9.839, 7.882, 20.294], [1.098, 6.529, 20.733], [2.87, 2.442, 22.373], [8.167, 1.336, 20.725], [2.844, 7.953, 20.292], [4.614, 4.835, 24.389], [6.301, 7.902, 20.266], [4.535, 10.521, 19.164], [9.871, 5.16, 22.575], [8.111, 2.398, 24.331], [1.109, 9.045, 20.532], [1.124, 7.648, 24.337], [1.117, 11.528, 22.86], [5.788, 9.005, 18.396], [2.872, 7.691, 22.381], [2.866, 10.416, 22.579], [9.867, 7.687, 22.384], [8.12, 7.647, 24.339], [8.524, 5.07, 16.872], [6.382, 2.679, 20.208], [6.366, 2.438, 22.375], [4.619, 10.085, 24.387], [6.369, 8.939, 23.966], [4.674, 6.045, 16.916], [9.884, 1.279, 18.778], [9.868, 8.944, 23.963], [4.652, 6.511, 20.593], [4.637, 9.112, 20.643], [6.366, 3.69, 23.959], [8.12, 6.277, 22.866], [4.618, 7.645, 24.343], [6.372, 1.123, 18.855], [4.622, 3.786, 20.44], [4.012, 8.659, 13.396], [0.181, 7.971, 16.704], [9.13, 3.368, 11.974], [6.484, 6.662, 18.615], [9.161, 11.086, 14.703], [6.038, 7.124, 11.372], [6.519, 10.733, 14.784], [0.765, 5.384, 16.613], [0.84, 11.65, 15.288], [2.913, 1.314, 18.749], [5.46, 7.738, 16.904], [7.985, 9.667, 15.322], [2.2, 5.599, 14.322], [7.84, 2.575, 14.514], [5.662, 3.164, 14.608], [2.898, 9.317, 18.783], [4.134, 8.781, 16.08], [10.166, 3.922, 18.418], [6.791, 7.959, 15.711], [8.111, 10.101, 17.071], [4.849, 10.986, 13.251], [4.102, 6.174, 11.152]]}, "run_times": ["melt and quench of 2 cells with the learned potential PET-MAD, 64 runs (166 atoms): 2,450 to 6,468 s each on 4 vCPUs (AMD EPYC, Intel Xeon).", "r²SCAN relaxation, 128 runs (166 atoms): 124 to 1,191 s each on 16 vCPUs (AMD EPYC, Intel Xeon).", "HSE06 single point, 4 runs (166 atoms): 526 to 824 s each on 16 vCPUs (AMD EPYC, Intel Xeon)."]}